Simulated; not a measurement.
{"formula": "VMn2Pd5", "space_group": "Pbam", "property": "relaxed structure and formation energy", "method": {"name": "r²SCAN", "program": "dft", "known_error": "On magnetic metals in our tests, it missed measured formation enthalpies by 0.08 eV per atom and volumes by 2% on average. Its competing phases and elements may have used any of our builds. Put on one zero, their energies agreed within 0.13 meV per atom in nine of ten, but about one magnetic run in fifty ended in another state."}, "notes": ["A learned potential took the relaxation's first steps, and DFT finished it. No distortion of lower symmetry was looked for, except any that an order of spins or orbitals brings, so the crystal may be unstable against one.", "The hull is built from a list of measured and predicted phases of these elements, in the same method. Most of those were relaxed by a learned potential and then loosely by DFT, which in a few left the potential's cell as it was.", "In our tests the cohesive energies of 22 transition metals missed by 0.4 eV per atom on average, and a compound carries its elements' errors in proportion.", "The states at the Fermi level are averaged over about 0.1 eV.", "A label such as Pd1 counts that element's sites, in the structure's order.", "The formation energy is relative to bcc V, antiferromagnetic δ-Mn (lower in r²SCAN than its usual form) and fcc Pd (ferromagnetic in r²SCAN, unlike the real metal; the moments lower that metal by about 10 meV per Pd atom).", "Our list of phases has no other structure of this formula, so none was compared.", "r²SCAN can give a metal moments that are too large, or that the real one lacks, and can choose the wrong order."], "values": {"formation_energy_eV_per_atom": -0.399, "energy_above_hull_meV_per_atom": 30, "cohesive_energy_eV_per_atom": 4.35, "band_gap_eV": 0.0, "states_at_fermi_level_per_eV_per_atom": 0.65, "unenhanced_sommerfeld_coefficient_mJ_per_K2_per_mol_of_atoms": 1.53, "density_g_per_cm3": 9.75, "volume_Å3_per_atom": 14.75, "magnetic_order": "ferrimagnetic", "kind_of_order_is_decided_in_this_method": true, "net_moment_μB_per_formula_unit": 6.45, "dimensions_of_bonding": 3, "is_polar": false, "nearest_neighbours_Å": {"V–Pd": 2.66, "Mn–Pd": 2.7}, "neighbours": {"V": "8 Pd (4 at 2.66, 2 at 2.69 and 2 at 2.74 Å) and 4 Mn at 2.86 Å [cuboctahedron]", "Mn": "10 Pd at 2.70 to 2.77 Å and 2 V at 2.86 Å [cuboctahedron]", "Pd1": "4 Mn at 2.73 Å, 2 V at 2.74 Å and 6 Pd (4 at 2.78 and 2 at 2.80 Å) [cuboctahedron]", "Pd2": "1 V at 2.69 Å, 4 Mn (2 at 2.70 and 2 at 2.76 Å) and 7 Pd at 2.74 to 2.82 Å [cuboctahedron]", "Pd3": "2 V at 2.66 Å, 4 Mn at 2.73 to 2.77 Å and 6 Pd (4 at 2.78 and 2 at 2.82 Å) [cuboctahedron]"}, "shortest_distances_of_other_pairs_Å": {"Mn–Mn": 3.78, "V–V": 3.93}, "lowest_mixture_of_other_formulas": [{"formula": "Mn7Pd9", "space_group": "I4/mmm", "share_of_atoms": 0.4, "formation_energy_eV_per_atom": -0.521, "structure_is_from": "the Materials Project"}, {"formula": "VPd2", "space_group": "Immm", "share_of_atoms": 0.375, "formation_energy_eV_per_atom": -0.314, "structure_is_from": "the Materials Project"}, {"formula": "MnPd2", "space_group": "Pnma", "share_of_atoms": 0.225, "formation_energy_eV_per_atom": -0.454, "structure_is_from": "the Materials Project"}], "energy_above_that_mixture_meV_per_atom": 30}, "structure": {"cell": {"a": 5.481, "b": 10.958, "c": 3.929}, "sites": [["V", "2a", 0, 0, 0], ["Mn", "4h", 0.2258, 0.3696, 0.5], ["Pd", "2c", 0, 0.5, 0], ["Pd", "4g", 0.0266, 0.7551, 0], ["Pd", "4h", 0.2271, 0.1173, 0.5]], "relaxed_in": "r²SCAN", "before_relaxation": {"source": "a calculated one from the Alexandria database", "space_group": "Pbam", "cell": {"a": 5.504, "b": 10.988, "c": 3.939}, "sites": [["V", "2a", 0, 0, 0], ["Mn", "4h", 0.2303, 0.3706, 0.5], ["Pd", "2c", 0, 0.5, 0], ["Pd", "4g", 0.0231, 0.7557, 0], ["Pd", "4h", 0.2278, 0.1169, 0.5]]}}, "run_times": {"relaxation_and_ground_state": ["The learned potential PET-OMat, first guess at the structure, which DFT may not use (16 atoms): 14 s on 4 vCPUs (AMD EPYC).", "r²SCAN single point (16 atoms, 48 k-points, spin-polarised): 62 s on 4 vCPUs (Intel Xeon).", "r²SCAN single point, 37 runs (spin-polarised): from 10 s (16 atoms, 140 k-points, light settings) to 3.1 min (32 atoms, 75 k-points, light settings) on 16 vCPUs, summing to 20 min.", "r²SCAN relaxation, 4 runs (16 atoms, spin-polarised): from 35 s to 45 s (both of those: 180 k-points, 7 steps) on 16 vCPUs (AMD EPYC), summing to 2.7 min.", "r²SCAN single point with band energies (16 atoms, 378 k-points, bands at 183 k-points, spin-polarised): 60 s on 16 vCPUs (AMD EPYC).", "Together these used 6.4 vCPU-hours."]}}